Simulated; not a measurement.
{"material": "amorphous SiO₂/largely crystalline HfO₂ with an oxide layer of 75% Nb and 25% Zr", "family": "dipole layers between amorphous silica and largely crystalline hafnia", "design": {"dopant": "Nb", "codopant": "Zr", "share": 25}, "added_cations_1e14_per_cm2": {"Nb": 5.44, "Zr": 1.81}, "method": "Learned potentials made this structure. NEP89 quenched the two films, and PET-MAD relaxed them, and then, with every mass set to 25 u, melted the middle of the stack at 5000 K, held it at 3200 K for 4.5 ps, cooled it to 1400 K in 9 ps and then to 100 K, and relaxed it. r²SCAN at 500 eV (PAW, Γ point, dipole correction) then relaxed it for up to 12 steps, towards 0.12 eV/Å. Atoms tagged 0 stayed where the potentials put them, and those tagged 2 moved as one body. The undoped stacks' and crystalline oxides' values were calculated beforehand in the DFT code, with the same PAW files. A threshold shift is the vacuum step of a blank, which is the same stack with a layer of HfO₂, less this stack's.", "check_against_measurements": "This method missed its check: for six elements, differences between mean shifts were 0.32 V off, where 0.25 was allowed and predicting no change gives 0.44. That supports a large change's direction, and not its size. The other quantities are unchecked. No measured shift was compared for Nb. No measured shift was compared for Zr.", "limits": "There is no silicon channel, gate metal or fixed charge, and the layer was put at the interface by hand. The potentials have no explicit long-range electrostatics. PET-MAD's energies favour large dipoles more than r²SCAN's do, so it probably exaggerates differences between layers. The slab's free faces can set its gap. The melt's height is fixed by an assumed volume for each oxide, which the added thickness mostly repeats.", "note": "This is one small glass. Its step scatters from glass to glass by 0.6 to 1.2 V, depending on the layer, so only the mean of many is a prediction. A state's shares are as the DFT code divides it among the atoms, and another division would give other shares.", "zero_of_the_shifts": "The blank only adds HfO₂ to HfO₂, which should shift nothing, yet its vacuum step lies 0.26 ± 0.05 V from that of the stack with no layer, for an unknown cause. So the zero of these shifts is unsure by about that much, and those from the blank were mostly more negative than the measured ones. This layer's mean shift is negative from the blank and positive from the stack with no layer, so the calculation doesn't show which way it moves a threshold.", "threshold_shift_of_all_cells_V": {"mean": -0.156, "standard_error": 0.06, "cells": 126, "mean_from_the_stack_with_no_layer": 0.112}, "r2SCAN": {"vacuum_step_hafnia_less_silica_eV": -0.671, "slab_gap_eV": 2.95, "highest_filled_state_shares": {"O": 0.95, "Si": 0.0, "Hf": 0.05, "Nb": 0.0, "Zr": 0.0}, "lowest_empty_state_shares": {"O": 0.32, "Si": 0.02, "Hf": 0.01, "Nb": 0.65, "Zr": 0.01}, "threshold_shift_V": 0.124, "largest_force_left_eV_per_angstrom": 0.091, "dopants": {"Nb": {"effective_coordination_number": 4.49, "oxygen_bond_angstrom": 1.916, "share_of_its_oxygens_on_Si": 0.29, "share_of_its_oxygens_on_Hf": 0.46}, "Zr": {"effective_coordination_number": 5.34, "oxygen_bond_angstrom": 2.071, "share_of_its_oxygens_on_Si": 0.6, "share_of_its_oxygens_on_Hf": 0.0}}, "Si_O_Si_bridges": 40, "oxygens_on_one_Si": 16, "O_O_bonds": 0}, "structure_from_the_learned_potentials": {"cell_angstrom": [10.5, 10.5, 30.0], "elements": "O O Si Si O O O O O Si O O O Si Si Si O O Si O Si O O Si O Si O Si O O O O O O O Si Si O Si O Si Si Si O O O Si Si O Si O O O O Si O O Si O O O O O O Si O O O O O Si O Hf O O O O Hf Hf Hf O O O O O Hf O Hf O Hf O O O O Hf Hf O O Hf O O O Hf Hf Hf O O O O Hf O O Hf O O Hf Hf O O O O O O O O Hf O Hf O O O O Hf O O O Hf Hf O Hf O O Hf O Nb Nb O O O O Zr Nb O O O Nb Nb O O O O O O O O O O O Nb Zr O", "tags": "010111000101001111101011001110110110000000100001010000011011101101010011221212221111212121112222121211121222112221121122122111121112122122211212111111111111111111111111111", "positions_angstrom": [[4.548, 9.423, 6.46], [9.558, 3.271, 9.764], [1.286, 8.733, 9.069], [9.708, 4.578, 10.689], [4.684, 3.312, 10.877], [3.132, 1.102, 10.533], [8.358, 1.677, 8.63], [8.595, 7.397, 7.924], [8.01, 4.345, 7.735], [4.13, 6.408, 10.466], [7.079, 8.586, 5.97], [0.608, 1.433, 11.118], [4.397, 6.359, 8.847], [4.321, 5.8, 7.35], [0.605, 10.467, 11.758], [4.419, 1.969, 9.964], [8.967, 7.697, 10.747], [10.23, 6.97, 13.145], [8.948, 6.853, 12.162], [0.946, 1.65, 8.612], [9.423, 7.098, 9.287], [2.76, 8.645, 8.382], [5.876, 1.254, 9.855], [5.069, 3.548, 12.471], [8.089, 6.135, 5.744], [7.242, 4.876, 6.391], [5.001, 2.13, 13.17], [1.704, 1.84, 10.005], [7.601, 7.341, 12.906], [6.336, 0.711, 5.488], [3.64, 7.91, 10.843], [2.967, 5.478, 11.157], [6.229, 2.314, 7.528], [9.692, 10.333, 12.547], [5.038, 0.455, 15.448], [0.662, 1.818, 7.002], [0.393, 9.435, 6.394], [3.767, 2.085, 8.462], [6.037, 2.273, 5.93], [2.039, 2.406, 6.426], [8.977, 3.139, 8.199], [6.831, 1.205, 8.528], [0.487, 0.239, 15.606], [0.237, 0.528, 6.095], [6.647, 10.227, 7.907], [4.456, 2.57, 5.789], [3.451, 2.866, 7.045], [8.799, 0.658, 13.679], [1.895, 8.942, 5.953], [2.087, 4.152, 11.478], [9.952, 2.892, 6.916], [6.951, 3.549, 5.418], [3.434, 4.455, 7.327], [9.718, 8.455, 5.801], [8.378, 7.651, 6.336], [2.076, 3.396, 10.043], [8.715, 5.265, 11.81], [3.227, 8.516, 6.808], [1.888, 10.352, 12.754], [0.539, 4.602, 11.605], [4.362, 4.786, 13.464], [3.613, 6.975, 6.48], [6.575, 4.148, 12.616], [5.496, 6.117, 11.29], [6.135, 9.835, 6.41], [9.438, 5.533, 9.427], [0.512, 7.299, 9.246], [0.086, 9.197, 15.263], [0.296, 9.447, 8.008], [5.799, 5.492, 6.784], [0.899, 6.716, 14.256], [1.095, 9.42, 10.561], [1.383, 0.119, 23.052], [5.218, 8.874, 22.573], [8.64, 9.009, 18.138], [0.014, 0.123, 24.525], [9.38, 10.345, 20.291], [9.22, 1.869, 24.152], [1.382, 7.12, 23.051], [9.22, 8.868, 24.155], [4.971, 7.766, 13.57], [6.623, 0.864, 17.711], [6.491, 10.313, 20.783], [6.227, 8.61, 18.752], [5.263, 7.122, 24.531], [7.811, 7.128, 19.022], [8.075, 0.119, 24.58], [5.15, 5.443, 20.324], [2.495, 1.869, 22.768], [4.774, 7.478, 17.524], [5.727, 3.353, 17.992], [3.452, 4.332, 19.569], [0.015, 7.122, 24.525], [8.074, 3.62, 24.579], [3.967, 8.868, 24.156], [6.631, 7.12, 23.057], [1.226, 7.072, 20.986], [10.467, 5.375, 22.568], [7.669, 0.003, 19.198], [7.743, 1.87, 22.768], [3.791, 2.924, 15.406], [8.477, 2.007, 19.63], [7.489, 3.672, 18.99], [1.382, 3.62, 23.051], [5.053, 8.83, 20.456], [8.074, 7.119, 24.582], [5.263, 0.121, 24.529], [7.744, 5.37, 22.768], [1.214, 0.151, 20.956], [2.528, 10.315, 18.229], [7.745, 8.869, 22.769], [5.263, 3.621, 24.531], [3.967, 5.369, 24.157], [6.254, 5.829, 18.581], [0.671, 5.244, 18.716], [3.968, 1.868, 24.158], [10.327, 5.63, 20.526], [9.128, 6.62, 17.51], [10.468, 8.874, 22.568], [5.217, 5.374, 22.574], [4.162, 7.152, 19.486], [0.014, 3.621, 24.523], [2.822, 3.62, 24.579], [6.377, 7.074, 20.933], [9.268, 7.492, 20.38], [10.409, 1.651, 20.448], [2.506, 3.085, 12.663], [6.632, 0.118, 23.057], [8.253, 2.106, 13.208], [6.368, 3.898, 20.756], [1.896, 0.884, 15.174], [2.823, 0.119, 24.58], [10.276, 8.406, 17.091], [10.467, 1.874, 22.566], [2.496, 8.87, 22.765], [3.548, 9.905, 19.851], [9.219, 5.369, 24.153], [6.631, 3.62, 23.057], [5.216, 1.875, 22.573], [10.145, 4.966, 16.739], [0.747, 3.675, 20.748], [2.822, 7.119, 24.578], [0.289, 8.846, 20.478], [2.495, 5.37, 22.766], [5.324, 1.92, 16.921], [1.911, 3.755, 18.777], [9.73, 1.06, 14.96], [2.127, 7.661, 13.84], [3.47, 8.894, 17.238], [0.421, 6.772, 15.816], [3.179, 8.682, 12.578], [6.065, 6.251, 13.168], [1.061, 8.607, 18.63], [4.361, 10.132, 13.255], [3.983, 5.904, 16.297], [3.226, 4.661, 15.174], [7.688, 3.64, 14.312], [1.739, 4.064, 16.858], [1.335, 1.947, 18.978], [8.889, 3.785, 17.583], [8.512, 5.214, 19.832], [7.524, 10.173, 14.082], [1.608, 5.209, 14.3], [5.944, 8.346, 15.984], [6.722, 2.743, 15.526], [3.714, 1.379, 17.705], [6.769, 5.44, 14.68], [9.278, 4.343, 14.978], [5.802, 9.541, 14.595], [3.213, 1.399, 13.745], [0.555, 0.069, 17.231]]}, "structure_after_r2SCAN": {"cell_angstrom": [10.5, 10.5, 30.0], "elements": "O O Si Si O O O O O Si O O O Si Si Si O O Si O Si O O Si O Si O Si O O O O O O O Si Si O Si O Si Si Si O O O Si Si O Si O O O O Si O O Si O O O O O O Si O O O O O Si O Hf O O O O Hf Hf Hf O O O O O Hf O Hf O Hf O O O O Hf Hf O O Hf O O O Hf Hf Hf O O O O Hf O O Hf O O Hf Hf O O O O O O O O Hf O Hf O O O O Hf O O O Hf Hf O Hf O O Hf O Nb Nb O O O O Zr Nb O O O Nb Nb O O O O O O O O O O O Nb Zr O", "tags": "010111000101001111101011001110110110000000100001010000011011101101010011221212221111212121112222121211121222112221121122122111121112122122211212111111111111111111111111111", "positions_angstrom": [[4.548, 9.423, 6.46], [9.534, 3.283, 9.763], [1.286, 8.733, 9.069], [9.681, 4.603, 10.666], [4.661, 3.391, 10.776], [3.128, 1.148, 10.547], [8.358, 1.677, 8.63], [8.595, 7.397, 7.924], [8.01, 4.345, 7.735], [4.099, 6.446, 10.44], [7.079, 8.586, 5.97], [0.589, 1.476, 11.08], [4.397, 6.359, 8.847], [4.321, 5.8, 7.35], [0.554, 10.51, 11.708], [4.425, 1.994, 9.955], [8.883, 7.729, 10.674], [10.182, 7.086, 12.988], [8.855, 6.896, 12.09], [0.946, 1.65, 8.612], [9.42, 7.105, 9.27], [2.76, 8.645, 8.382], [5.874, 1.266, 9.854], [5.016, 3.626, 12.376], [8.089, 6.135, 5.744], [7.242, 4.876, 6.391], [4.974, 2.184, 13.022], [1.708, 1.882, 9.996], [7.521, 7.362, 12.856], [6.336, 0.711, 5.488], [3.589, 7.95, 10.744], [2.926, 5.528, 11.116], [6.229, 2.314, 7.528], [9.59, 10.35, 12.373], [4.864, 0.529, 15.235], [0.662, 1.818, 7.002], [0.393, 9.435, 6.394], [3.767, 2.085, 8.462], [6.037, 2.273, 5.93], [2.039, 2.406, 6.426], [8.977, 3.139, 8.199], [6.831, 1.205, 8.528], [0.406, 0.315, 15.405], [0.237, 0.528, 6.095], [6.647, 10.227, 7.907], [4.456, 2.57, 5.789], [3.451, 2.866, 7.045], [8.726, 0.736, 13.475], [1.895, 8.942, 5.953], [2.05, 4.203, 11.45], [9.952, 2.892, 6.916], [6.951, 3.549, 5.418], [3.434, 4.455, 7.327], [9.718, 8.455, 5.801], [8.378, 7.651, 6.336], [2.049, 3.439, 10.014], [8.67, 5.297, 11.758], [3.227, 8.516, 6.808], [1.798, 10.425, 12.745], [0.506, 4.641, 11.572], [4.311, 4.84, 13.354], [3.613, 6.975, 6.48], [6.525, 4.231, 12.501], [5.463, 6.179, 11.255], [6.135, 9.835, 6.41], [9.458, 5.541, 9.39], [0.512, 7.299, 9.246], [-0.004, 9.287, 15.009], [0.296, 9.447, 8.008], [5.799, 5.492, 6.784], [0.851, 6.817, 14.08], [1.122, 9.439, 10.555], [1.14, 0.177, 22.726], [4.975, 8.931, 22.247], [8.436, 9.07, 17.838], [-0.228, 0.18, 24.199], [9.175, 10.406, 19.985], [8.977, 1.926, 23.826], [1.139, 7.177, 22.725], [8.977, 8.925, 23.829], [4.872, 7.865, 13.457], [6.515, 1.067, 17.484], [6.265, 10.402, 20.493], [6.031, 8.739, 18.472], [5.02, 7.18, 24.205], [7.605, 7.208, 18.688], [7.832, 0.176, 24.254], [4.964, 5.526, 20.006], [2.252, 1.927, 22.442], [4.599, 7.568, 17.256], [5.534, 3.548, 17.641], [3.269, 4.39, 19.323], [-0.227, 7.18, 24.199], [7.832, 3.677, 24.253], [3.724, 8.925, 23.83], [6.389, 7.177, 22.731], [0.994, 7.12, 20.664], [10.225, 5.432, 22.242], [7.462, 0.058, 18.917], [7.5, 1.927, 22.443], [3.743, 2.97, 15.237], [8.309, 2.082, 19.371], [7.311, 3.689, 18.67], [1.14, 3.677, 22.725], [4.835, 8.919, 20.155], [7.831, 7.176, 24.256], [5.02, 0.179, 24.204], [7.501, 5.428, 22.442], [1.006, 0.203, 20.626], [2.364, 10.402, 17.884], [7.503, 8.926, 22.443], [5.021, 3.679, 24.205], [3.724, 5.426, 23.831], [6.019, 5.988, 18.23], [0.477, 5.282, 18.422], [3.725, 1.926, 23.832], [10.095, 5.694, 20.211], [8.927, 6.687, 17.176], [10.225, 8.931, 22.242], [4.974, 5.432, 22.248], [3.944, 7.238, 19.182], [-0.228, 3.678, 24.197], [2.579, 3.678, 24.253], [6.16, 7.154, 20.613], [9.061, 7.543, 20.052], [10.213, 1.703, 20.133], [2.472, 3.141, 12.632], [6.389, 0.176, 22.732], [8.207, 2.172, 12.952], [6.161, 3.972, 20.406], [1.887, 0.911, 15.161], [2.58, 0.176, 24.254], [10.092, 8.479, 16.81], [10.225, 1.932, 22.24], [2.253, 8.927, 22.439], [3.325, 9.963, 19.521], [8.976, 5.427, 23.827], [6.388, 3.677, 22.731], [4.973, 1.932, 22.247], [9.966, 5.052, 16.482], [0.581, 3.74, 20.434], [2.579, 7.176, 24.252], [0.085, 8.906, 20.151], [2.252, 5.427, 22.441], [5.155, 2.051, 16.67], [1.74, 3.816, 18.532], [9.714, 1.178, 14.702], [2.084, 7.771, 13.73], [3.306, 8.989, 16.892], [0.36, 6.842, 15.628], [3.096, 8.776, 12.431], [5.947, 6.306, 13.153], [0.882, 8.638, 18.324], [4.334, 10.212, 13.023], [3.832, 6.005, 16.032], [3.038, 4.694, 15.049], [7.643, 3.673, 14.102], [1.658, 4.168, 16.568], [1.146, 2.028, 18.656], [8.726, 3.828, 17.278], [8.291, 5.274, 19.478], [7.448, 10.29, 13.934], [1.548, 5.31, 14.037], [5.88, 8.452, 15.789], [6.695, 2.755, 15.3], [3.607, 1.478, 17.53], [6.701, 5.47, 14.612], [9.247, 4.432, 14.693], [5.724, 9.626, 14.399], [3.224, 1.424, 13.681], [0.324, 0.134, 17.028]]}, "run_times": ["melt and quench of 2 cells with the learned potential PET-MAD, 64 runs (171 atoms): 4,089 to 6,558 s each on 4 vCPUs (AMD EPYC).", "r²SCAN relaxation, 128 runs (171 atoms): 105 to 1,025 s each on 16 vCPUs (AMD EPYC, Intel Xeon).", "HSE06 single point, 4 runs (171 atoms): 503 to 756 s each on 16 vCPUs (AMD EPYC)."]}